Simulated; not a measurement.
{"formula": "MgZrAl2", "space_group": "P4/mmm", "property": "Bader charges", "method": {"name": "r²SCAN, with Bader's analysis of the density", "program": "our DFT code", "known_error": "In our tests on over 100 crystals, our DFT code's and VASP's mean charges of an element differed by 0.01 e in the median, and by about 0.3 e at most, in perchlorates, where our DFT code's match a calculation with all the electrons."}, "notes": ["A Bader charge is not an oxidation state: in a salt it's usually smaller, and in an alloy it also counts how the atoms share the space.", "Our own script averages the atoms' charges, and gives any maximum of the density on a bond between two like atoms of a non-metal or metalloid to those atoms.", "Electrons between the atoms, as in an electride, count as an atom's unless the density has a maximum there."], "structure": {"cell": {"a": 4.223, "c": 4.105}, "sites": [["Mg", "1a", 0, 0, 0], ["Zr", "1c", 0.5, 0.5, 0], ["Al", "2e", 0, 0.5, 0.5]], "relaxed_in": "r²SCAN", "starting_structure": "a calculated one, made by putting other elements into a structure from the Materials Project or the Crystallography Open Database and relaxing it with the learned potential PET-OMat"}, "values": {"mean_charges_e": {"Mg": 1.5, "Zr": 0.62, "Al": -1.06}, "mean_basin_volumes_Å3": {"Mg": 6.0, "Zr": 19.2, "Al": 24.0}}, "ground_state": {"method": "r²SCAN", "program": "our DFT code", "energy_above_hull_meV_per_atom": 53, "magnetic_order": "none"}, "run_times": {"this_property": ["Our DFT code, r²SCAN single point with Bader charges (4 atoms, 2,816 k-points): 15 s on 4 vCPUs (AMD EPYC)."]}}